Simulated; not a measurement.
{"formula": "NaCeAgS3", "space_group": "P2_1/m", "property": "effective masses", "method": {"name": "r²SCAN without spin–orbit coupling or phonons, as the bare bands' conductivity masses, averaged over each edge's carriers at 300 K", "program": "The DFT code and BoltzTraP2 26.3.1"}, "notes": ["A carrier's mass is the harmonic mean over directions.", "The distance to the next band is the least at one k-point, among the states within 0.1 eV of the edge.", "A density-of-states mass gives the effective density of states at 300 K, and can lie under the conductivity mass where a band isn't parabolic.", "Values are capped at 50 mₑ. A heavier mass is only rough, and the interpolation's noise can make it far too light.", "Coordinates of k are in the reciprocal axes of the conventional cell.", "The remaining notes are on the crystal's structure and ground state.", "r²SCAN leaves the 4f electron of trivalent Ce at the Fermi level, which can make an insulator a metal. A partly filled 4f shell has several states in r²SCAN, and a calculation can end in one that is up to 0.1 eV per atom above the lowest.", "r²SCAN puts Cu's and Ag's filled d levels too high, so such a compound's gap is typically 0.6 to 1.1 eV too narrow, and can close."], "caution": "Some of these results are doubtful; see the notes after them.", "structure": {"cell": {"a": 7.114, "b": 4.13, "c": 9.956, "beta": 100.75}, "sites": [["Na", "2e", 0.1294, 0.25, 0.1659], ["Ag", "2e", 0.8525, 0.25, 0.4378], ["Ce", "2e", 0.3705, 0.25, 0.8189], ["S", "2e", 0.0122, 0.25, 0.6869], ["S", "2e", 0.5107, 0.25, 0.3177], ["S", "2e", 0.7214, 0.25, 0.0084]], "relaxed_in": "r²SCAN", "starting_structure": "a calculated one from the Alexandria database"}, "values": {"electron_mass_mₑ": "over 50", "electron_masses_by_direction_mₑ": {"along b": 44, "along [101]": "over 50", "at 20° from [10−1]": "over 50"}, "electron_density_of_states_mass_mₑ": 35, "effective_density_of_conduction_states_at_300_K_per_cm3": 5.3e+21, "conduction_bottom_at": "zone-boundary point k = (0, 0, 0.5)", "distance_to_the_next_conduction_band_eV": 0.0, "hole_mass_mₑ": 3.6, "hole_masses_by_direction_mₑ": {"along b": 1.3, "at 21° from [101]": 25, "along [10−1]": "over 50"}, "hole_density_of_states_mass_mₑ": 7.7, "effective_density_of_valence_states_at_300_K_per_cm3": 5.3e+20, "valence_top_at": "zone-boundary point k = (0.5, 0, −0.5)", "distance_to_the_next_valence_band_eV": 0.01}, "ground_state": {"method": "r²SCAN", "program": "dft", "energy_above_hull_meV_per_atom": 25, "magnetic_order": "none"}, "notes_on_the_results": {"notes": ["Electrons, whose edge lies at the zone-boundary point k = (0, 0, 0.5): 44.5 mₑ along b, 380 along [101] and 1600 at 20° from [10−1], with a harmonic mean of 120. Their density-of-states mass, with all bands and valleys, is 35.4 mₑ. At the edge's own wavevector, the next band lies 0.06 eV higher. Among the states within 0.1 eV of the edge, that vertical distance falls to zero.", "Holes, whose edge lies at the zone-boundary point k = (0.5, 0, −0.5): 1.28 mₑ along b, 24.6 at 21° from [101] and 110 along [10−1], with a harmonic mean of 3.60. Their density-of-states mass, with all bands and valleys, is 7.68 mₑ. At the edge's own wavevector, the next band lies 0.06 eV lower. Among the states within 0.1 eV of the edge, that vertical distance falls to about 0.01 eV.", "HSE06 puts the conduction bottom at zone-boundary point k = (0, 0.5, 0.5), so the electrons' masses may differ from these.", "The gap of these bands, 0.83 eV, is well under HSE06's with spin–orbit coupling, 1.56, so their edges may be other states than the real ones, or have other shapes.", "The conduction band may be cerium's 4f, which r²SCAN misplaces.", "The remaining notes are on the crystal's structure and ground state.", "Its Ce comes out tetravalent, with no moment, which is doubtful in a compound without N, O, F or Cl: in our tests Ce was trivalent in all 30 such compounds that had a gap and a measured structure, though most of their formulas ask for that. So the real crystal, if it exists, may have moments on Ce, and then a narrower gap or none, whatever the method's usual error."], "on_the_method": {"known_error": "We have no test on bands as narrow as its electrons' and holes', whose masses depend strongly on the functional, and whose real carriers often hop as small polarons."}}, "run_times": {"this_property": ["r²SCAN single point with band energies, 5 runs (12 atoms, 80 k-points): from 9 s (bands at 56 k-points) to 27 s (bands at 320 k-points) on 16 vCPUs, summing to 75 s.", "r²SCAN single point with band energies (12 atoms, 80 k-points, bands at 1 k-point): 8 s on 4 vCPUs (AMD EPYC).", "BoltzTraP2, band interpolation and Boltzmann transport (12 atoms, 16 bands, 456 irreducible k-points): 10 s on 4 vCPUs (Intel Xeon).", "Together these used 21 vCPU-minutes."]}}